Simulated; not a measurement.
{"step": "Ir(EtCp)(cod)* → Ir(EtCp)* + cod*", "covered_by": "NH*, 14 in the cell, or 7.7 a nm²", "abbreviations": {"EtCp": "ethylcyclopentadienyl, C7H9", "cod": "1,5-cyclooctadiene, C8H12"}, "face": "Ir(211)", "about": "Part of a network of reactions for the thermal atomic layer deposition of Ir on itself. The slab was cut from the crystal at rev-vdW-DF2's lattice (a = 3.859 Å), and is 8.5 Å thick, with its lowest 50% of atoms held. It has (111) terraces three atoms wide, between (100) steps. In rev-vdW-DF2's tests of this slab with Cl, CO and an adatom, a finer k-mesh than the energies' moved an energy of adsorption by up to 0.008 eV (0.4%), a wider cell (where the site was the same) by 0.009 eV (0.5%), and more held layers by 0.02 eV (1.2%), where the percentages are of those energies' mean size.", "method": "Plane-wave PAW DFT in our DFT code. rev-vdW-DF2 made the structures and vibrations, from starts that learned potentials proposed, and r²SCAN+rVV10, optB88-vdW and RPBE are single points on those structures. optB88-vdW is close kin to rev-vdW-DF2, so their agreement shows little. RPBE has no dispersion, so it binds large fragments too weakly, to the slab and to each other. A star marks what is adsorbed. Energies are electronic, with no zero-point energy unless they say so. PET-MAD ran with D3 dispersion. The slab is Ir120, with its lowest 60 atoms held, in a cell of 1.82 nm² by 30 Å, with a dipole correction. Its k-mesh is 2×2 shifted for structures and 2×2 shifted for energies, which are extrapolated from a Gaussian smearing of 0.2 eV. Each energy had a search for lower electronic states. rev-vdW-DF2's also tested for a magnet, and the other methods have spin only where it found one. In a bond or a structure the slab's atoms are marked (s) and the layer's (l), and z is from the slab's highest atom under the layer alone. Atoms count as bonded within 1.22 times the sum of their covalent radii plus 0.1 Å, and hollows of different stacking aren't told apart. Wavenumbers are with the slab held still, so by the reduced mass the stretch of a bond to one of its atoms is too low, by up to about half where that atom is much the lighter. The layer is held still too, so the stretch of a heavy atom's bond to one of its light atoms can be several times too low. The layer's copies are spectators, and whatever the equation names is added to them. Every structure has that same count, which stay whole on the slab but are arranged anew, and its energy is taken against the layer alone, as its own search arranged it, which needn't be the lowest way. What is added can squeeze the spectators into the rest of a small cell, which can cost more than on a wide face at this coverage. Only a metal atom that is added, bare or in a complex, may bond to spectators, and not if one of its ligands is their like. Any other bond to one counts as another species, and so as another step. Whether such a layer would form, or last at a process's temperature, isn't tested here. Each reactant and product is at its lowest found, in a cell of its own with the whole layer. But Ir(EtCp)(cod)* was sought by landing the free molecule, so a lower form may lie behind a barrier. A path may pass through such a form, and the values still count from the given one.", "the_layer_alone_in_rev-vdW-DF2": {"copies_by_their_bonds": {"N to 2 Ir": 7, "N to 3 Ir": 7}}, "search": "The learned potential PET-MAD began 64 scans, tried tops in 64 further arrangements of the spectators, and refined the lowest. A further search put DFT's top on the clean face among the spectators. DFT tried only the lowest few paths, and a lower one may exist. Moves between sites, of the spectators too, are taken to be faster than the step.", "known_errors": ["Against 15 barriers of small molecules on Ru, Rh, Ir and NiAl, derived from measurements (three are those of functionals that match molecular beams, one of them RPBE), the mean absolute error was 0.41 eV (46% of the mean size) in rev-vdW-DF2, 0.50 (55%) in r²SCAN+rVV10, 0.35 (39%) in optB88-vdW and 0.16 (18%) in RPBE. On average rev-vdW-DF2 put the 7 from the gas 0.56 eV (77%) too low, the 5 splittings on the surface 0.29 eV (31%) too low and the 3 recombinations 0.28 eV (22%) too high. In rev-vdW-DF2, 29 differences between them of over 0.2 eV (0.87 on average) were 58% off, and 86% had the right sign. So rev-vdW-DF2 missed our pass mark (0.2 eV and 25%, with differences under 50% off and 85% right in sign). RPBE met it. Trends between faces are barely tested. No measured case had a halogen, a precursor or a large ligand, or was on Mo or a silicide.", "In all 26 whole reactions that were checked against tabulated enthalpies (of metal halides, carbonyls and RuO₄), all four methods put the way from the gaseous precursor to the film too far uphill, by a mean 1.6 to 1.9 eV a molecule (47% to 57% of the mean size). Their spread doesn't show this error, and how it's shared among the steps is unknown.", "That check is of clean faces. Among spectators only two values were checked, water's binding among O on Ru and CO's barrier to burning among O on Rh (with 0.44 of a layer, against the measured 0.5), and the mean absolute error was 0.18 eV (20% of the mean size) in rev-vdW-DF2, 0.33 (37%) in r²SCAN+rVV10, 0.18 (21%) in optB88-vdW and 0.27 (30%) in RPBE. These are too few for a pass.", "A lower arrangement may exist. A fragment that is no step's reactant has seldom had such a start.", "Of 161 random states and tops on covered faces, a search twice as long from another seed found one lower by over 0.1 eV for 29 (18%), by 1.12 eV at most, and only a higher one for 25. It found one for 1 of the 2 that had none.", "In 14 random cases with no spin in the narrower cells, VASP's r²SCAN+rVV10 gave the saddles' heights over their two ends within 0.008 eV of this program's on average (1.0% of their mean size), and 0.04 eV at worst."], "outcome": "On the lowest proposed path DFT couldn't converge this step's saddle, so the barrier is only an estimate, which may be too high or too low. The top is no stationary point: DFT relaxed it with its reacting coordinates held where PET-MAD's path was highest, and with springs on any other bond within the adsorbate that was about to part. ", "top_above_the_free_molecule_eV": {"clean": {"rev-vdW-DF2": -3.59, "r²SCAN+rVV10": -4.28, "optB88-vdW": -3.56, "RPBE": -0.29}}, "in_rev-vdW-DF2": {"apart": {"Ir(EtCp)(cod)*": "it lies clear of the slab"}, "at_the_top": {"bonds_to_the_slab_Å": "none, and the nearest contact is 2.72 Å", "own_bonds_Å": {"C2–C6": 1.53, "Ir1–C9": 2.31, "C6–C9": 1.5, "Ir1–C10": 2.27, "C9–C10": 1.43, "Ir1–C12": 2.32, "C10–C12": 1.44, "Ir1–C14": 2.15, "C12–C14": 1.42, "Ir1–C16": 2.13, "C9–C16": 1.44, "C14–C16": 1.47, "Ir1–C18": 2.09, "Ir1–C20": 2.06, "C18–C20": 1.47, "C20–C22": 1.53, "C22–C25": 1.54, "C25–C28": 1.5, "C28–C30": 1.34, "C30–C32": 1.5, "C18–C35": 1.52, "C32–C35": 1.53}, "bader_charge_e": -0.0, "bader_charges_e": {"Ir1": 0.4, "C2": 0.04, "C6": 0.07, "C9": -0.07, "C10": -0.12, "C12": -0.1, "C14": -0.08, "C16": -0.09, "C18": -0.15, "C20": -0.14, "C22": 0.06, "C25": 0.06, "C28": -0.04, "C30": -0.04, "C32": 0.05, "C35": 0.06}, "work_function_eV": {"the_layer_alone": 3.64, "with_it": 3.83}, "wavenumbers_cm-1": "10i 27 33 37 49 55 59 83 92 100 113 138 159 199 205 229 253 274 285 293 311 338 377 394 404 448 486 510 555 565 616 626 675 694 730 757 762 794 801 811 848 862 866 876 885 893 898 961 970 975 988 993 998 1014 1028 1036 1044 1050 1051 1100 1146 1180 1186 1194 1206 1229 1241 1245 1266 1291 1294 1316 1320 1322 1334 1349 1354 1358 1363 1366 1392 1405 1423 1428 1432 1435 1450 1460 1460 1671 2882 2888 2895 2900 2901 2915 2927 2931 2935 2943 2955 2962 2994 2996 3003 3006 3028 3083 3116 3124 3152", "to_the_nearest_spectators_Å": ["H8–H(l) 2.24", "Ir1–H(l) 2.38", "H21–N(l) 2.40"]}}, "notes": ["Ir(EtCp)(cod)* is bound differently on the clean face (Ir to 5 Ir; C to 1 Ir (×5)), so the two faces' values are of unlike states.", "The two faces' tops are bound in unlike ways, so their difference includes a change of path.", "In RPBE the reactant lies above the free molecule at this structure, so barriers and rates from that state mean little there."], "doubts": ["Some of these results are doubtful; see the notes after them."], "notes_on_the_results": {"doubts": ["In rev-vdW-DF2 1 of 5 starts of Ir(EtCp)(cod)* didn't stay as they were. The lowest of those bonded to a spectator, or changed or pushed off one, 0.13 eV above the given state.", "Ir(EtCp)(cod)* on the clean face has a ring that lies on the slab, and holds its Ir by only one carbon, so it's well on the way to splitting."]}, "run_times": ["a search for a fragment's layers with the learned potential PET-MAD (200 atoms): 4,865 s on 16 vCPUs (AMD EPYC).", "anneals by molecular dynamics, and relaxations with a learned potential, and not DFT (148 atoms): 34 s on one shared H100.", "relaxations with a learned potential, and not DFT (148 atoms): 1 s on one shared H100.", "rev-vdW-DF2 relaxation of a slab in our DFT code, 4 runs (148 atoms): 391 to 1,111 s each on 16 vCPUs (AMD EPYC, Intel Xeon).", "rev-vdW-DF2 single point on a slab in our DFT code, with a search for lower electronic states, 4 runs (148 to 185 atoms): 142 to 1,158 s each on 16 vCPUs (Intel Xeon).", "a search for a fragment's poses with the learned potential PET-MAD (157 atoms): 911 s on 16 vCPUs (AMD EPYC).", "a search for a step's saddles with the learned potential PET-MAD, 3 runs (157 to 185 atoms): 2,267 to 9,910 s each on 16 vCPUs (AMD EPYC, Intel Xeon).", "a search for a fragment's poses among spectators with the learned potential PET-MAD (185 atoms): 1,502 s on 16 vCPUs (Intel Xeon).", "rev-vdW-DF2 search for a saddle and its ends in our DFT code, with the learned potential PET-MAD choosing the steps (185 atoms): 12,032 s on 16 vCPUs (AMD EPYC).", "r²SCAN+rVV10 single point on a slab in our DFT code, with a search for lower electronic states, 2 runs (148 to 185 atoms): 290 to 591 s each on 16 vCPUs (AMD EPYC, Intel Xeon).", "optB88-vdW single point on a slab in our DFT code, with a search for lower electronic states, 2 runs (148 to 185 atoms): 159 to 185 s each on 16 vCPUs (Intel Xeon).", "RPBE single point on a slab in our DFT code, with a search for lower electronic states, 2 runs (148 to 185 atoms): 102 to 105 s each on 16 vCPUs (AMD EPYC, Intel Xeon).", "rev-vdW-DF2 force constants of an adsorbate by finite differences in our DFT code, 7 runs (185 atoms): 1,365 to 5,448 s each on 16 vCPUs (AMD EPYC, Intel Xeon)."]}